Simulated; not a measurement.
{"formula": "Cs2La2PaS6", "space_group": "C2/m", "property": "effective masses", "method": {"name": "r²SCAN+rVV10 without spin–orbit coupling or phonons, as the bare bands' conductivity masses, averaged over each edge's carriers at 300 K", "program": "The DFT code and BoltzTraP2 26.3.1", "known_error": "We have no test on magnets or on bands as narrow as its holes', whose masses depend strongly on the functional, and whose real carriers often hop as small polarons."}, "notes": ["A carrier's mass is the harmonic mean over directions.", "The distance to the next band is the least at one k-point, among the states within 0.1 eV of the edge.", "A density-of-states mass is that of one band with both spins which would hold as many carriers.", "The moments are held in their order, which a real crystal may have lost at 300 K. Another order, even of nearly the same energy, can halve or double a heavy mass.", "Values are capped at 50 mₑ. A heavier mass is only rough, and the interpolation's noise can make it far too light.", "In reality an actinide's 5f bands are much changed by spin–orbit coupling and by correlation, which are left out, so the figures for any edge that is made of them are only a rough guide.", "Coordinates of k are in the reciprocal axes of the conventional cell.", "The remaining notes are on the crystal's structure and ground state.", "Few compounds of Pa have been made, so a missing competing phase is likelier than usual.", "A partly filled 5f shell has several states in r²SCAN, and a calculation can end in one that is up to 0.1 eV per atom above the lowest, with another gap and another ranking of the magnetic orders.", "r²SCAN puts the filled 5f levels of protactinium too high and the empty ones too low, so the real gap may be much wider than r²SCAN's.", "With spin–orbit coupling a gap in r²SCAN+rVV10 is usually too narrow, so it needn't be nearer the real one than the gap without.", "r²SCAN+rVV10 can choose the wrong magnetic order, or give one to a crystal that really has none."], "caution": "Some of these results are doubtful; see the notes after them.", "values": {"electron_mass_mₑ": 2.2, "electron_masses_by_direction_mₑ": {"at 14° from [101]": 1.4, "along b": 2.8, "at 5° from [10−1]": 3.2}, "electron_density_of_states_mass_mₑ": 1.5, "effective_density_of_conduction_states_at_300_K_per_cm3": 4.7e+19, "conduction_bottom_at": "zone-boundary point k = (0, 1, 0)", "distance_to_the_next_conduction_band_of_its_spin_eV": 0.0, "distance_to_the_conduction_bottom_of_the_other_spin_eV": 0.07, "hole_mass_mₑ": "over 50", "hole_masses_by_direction_mₑ": {"along a": 31, "along b": 49, "normal to the ab plane": "over 50"}, "hole_density_of_states_mass_mₑ": 10, "effective_density_of_valence_states_at_300_K_per_cm3": 8.3e+20, "valence_top_at": "Γ", "distance_to_the_next_valence_band_of_its_spin_eV": 2.25, "distance_to_the_valence_top_of_the_other_spin_eV": 2.3}, "structure": {"cell": {"a": 7.332, "b": 12.612, "c": 8.496, "beta": 106.94}, "sites": [["Cs", "4g", 0, 0.1702, 0], ["La", "4h", 0, 0.3343, 0.5], ["Pa", "2c", 0, 0, 0.5], ["S", "4i", 0.2532, 0, 0.3178], ["S", "8j", 0.2196, 0.16, 0.6816]], "relaxed_in": "r²SCAN+rVV10", "starting_structure": "a calculated one from the Alexandria database"}, "ground_state": {"method": "r²SCAN+rVV10", "program": "dft", "energy_above_hull_meV_per_atom": 32, "magnetic_order": "ferromagnetic", "kind_of_order_is_decided_in_this_method": false}, "notes_on_the_results": {"notes": ["Holes, whose edge lies at Γ: 31.2 mₑ along a, 49.3 along b and 750 normal to the ab plane, with a harmonic mean of 56. Their density-of-states mass, that of one band with both spins which would hold as many carriers as all their valleys do, is 10.3 mₑ. At the edge's own wavevector, the next band of its spin lies 2.48 eV lower. Among the states within 0.1 eV of the edge, that vertical distance falls to about 2.25 eV. The other spin's edge lies about 2.30 eV lower.", "HSE06 puts the valence top at zone-boundary point k = (0, 1, 0), so the holes' masses may differ from these.", "The gap of these bands, 0.71 eV, is well under HSE06's, 1.99, so their edges may be other states than the real ones, or have other shapes.", "The remaining notes are on the crystal's structure and ground state.", "The ground state's moments on protactinium are the spins alone, without the orbital moments that spin–orbit coupling brings. The real moments on protactinium, and their order, may be quite different, or they may vanish.", "The magnetic order is undecided, since the lowest states are too close to rank with confidence."]}, "run_times": {"this_property": ["r²SCAN+rVV10 single point with band energies, 5 runs (11 atoms, 100 k-points, spin-polarised): from 17 s (bands at 168 k-points) to 76 s (bands at 320 k-points) on 16 vCPUs, summing to 3.7 min.", "BoltzTraP2, band interpolation and Boltzmann transport (11 atoms, 9 bands, 482 irreducible k-points): 10 s on 4 vCPUs (AMD EPYC).", "Together these used 59 vCPU-minutes."]}}